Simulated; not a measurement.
{"formula": "Ca2MgFeSi4O12", "space_group": "C2", "property": "relaxed structure and formation energy", "method": {"name": "r²SCAN+U (U = 2.5 eV on Fe)", "program": "dft", "known_error": "On oxides and halides with a U in our tests, it missed measured formation enthalpies by 0.03 eV per atom and volumes by 1% on average. Its competing phases and elements may have used any of our builds. Put on one zero, their energies agreed within 0.13 meV per atom in nine of ten, but about one magnetic run in fifty ended in another state."}, "notes": ["The hull is built from a list of measured and predicted phases of these elements, in the same method. Most of those were relaxed by a learned potential and then loosely by DFT, which in a few left the potential's cell as it was.", "The energies of the metals with a U, and of O₂, F₂ and Cl₂, each have a shift that is fitted to measured formation enthalpies.", "A label such as Ca1 counts that element's sites, in the structure's order.", "Its gap is called direct or indirect in the zone of the magnetic cell, which is twice as large as the crystal's primitive cell and folds its bands.", "In our tests on oxides, the gap in r²SCAN with a U missed measured ones by 0.5 eV on average, and was about as often too wide as too narrow.", "r²SCAN+U can choose the wrong magnetic order, or give one to a crystal that really has none."], "caution": "Some of these results are doubtful; see the notes after them.", "values": {"formation_energy_eV_per_atom": -3.105, "energy_above_hull_meV_per_atom": 1, "band_gap_eV": 3.37, "gap_is_direct": true, "least_direct_gap_eV": 3.37, "density_g_per_cm3": 3.46, "volume_Å3_per_atom": 11.16, "magnetic_order": "antiferromagnetic", "kind_of_order_is_decided_in_this_method": true, "net_moment_μB_per_formula_unit": 0.0, "dimensions_of_bonding": 3, "is_polar": true, "nearest_neighbours_Å": {"Si–O": 1.59, "Mg–O": 2.06, "Fe–O": 2.08, "Ca–O": 2.33}, "neighbours": {"Ca1 and Ca2": "8 O at 2.33 to 2.75 Å", "Mg": "6 O (2 at 2.06, 2 at 2.07 and 2 at 2.12 Å) [MgO₆ octahedron, angles 81 to 93°]", "Fe": "6 O (2 at 2.08, 2 at 2.14 and 2 at 2.16 Å) [FeO₆ octahedron, angles 81 to 94°]", "Si1 and Si2": "4 O at 1.59 to 1.69 Å [SiO₄ tetrahedron, angles 103 to 118°]", "O1 and O2": "1 Si at 1.60 Å, 1 Mg at 2.07 to 2.12 Å, 1 Fe at 2.14 to 2.16 Å and 1 Ca at 2.34 to 2.36 Å", "O3": "1 Si at 1.59 Å, 1 Mg at 2.06 Å and 1 Ca at 2.34 Å", "O4": "1 Si at 1.59 Å, 1 Fe at 2.08 Å and 1 Ca at 2.33 Å", "O5 and O6": "2 Si at 1.67 to 1.69 Å (135 to 137° apart) and 2 Ca at 2.56 to 2.75 Å"}, "shortest_distances_of_other_pairs_Å": {"Ca–Si": 3.09, "Mg–Fe": 3.11, "Si–Si": 3.11, "Ca–Fe": 3.22, "Ca–Mg": 3.24, "Mg–Si": 3.24, "Fe–Si": 3.26}, "lowest_mixture_of_other_formulas": [{"formula": "CaFeSi2O6", "space_group": "C2/c", "share_of_atoms": 0.5, "formation_energy_eV_per_atom": -2.93, "structure_is_from": "the Materials Project"}, {"formula": "CaMgSi2O6", "space_group": "C2/c", "share_of_atoms": 0.5, "formation_energy_eV_per_atom": -3.283, "structure_is_from": "the Materials Project"}], "energy_above_that_mixture_meV_per_atom": 1}, "structure": {"cell": {"a": 9.8, "b": 8.974, "c": 5.265, "beta": 105.48}, "sites": [["Ca", "2a", 0, 0, 0], ["Ca", "2b", 0, 0.6004, 0.5], ["Mg", "2a", 0, 0.39, 0], ["Fe", "2b", 0, 0.2064, 0.5], ["Si", "4c", 0.2119, 0.7047, 0.0156], ["Si", "4c", 0.2136, 0.8905, 0.5183], ["O", "4c", 0.1165, 0.3897, 0.3915], ["O", "4c", 0.1186, 0.211, 0.9053], ["O", "4c", 0.1363, 0.5493, 0.9274], ["O", "4c", 0.1382, 0.0457, 0.4274], ["O", "4c", 0.1482, 0.816, 0.7516], ["O", "4c", 0.1511, 0.7797, 0.2543]], "relaxed_in": "r²SCAN+U (U = 2.5 eV on Fe)", "before_relaxation": {"source": "a calculated one from the Materials Project", "space_group": "C2", "cell": {"a": 9.93, "b": 9.095, "c": 5.331, "beta": 105.83}, "sites": [["Ca", "2a", 0, 0, 0], ["Ca", "2b", 0, 0.5965, 0.5], ["Mg", "2a", 0, 0.3893, 0], ["Fe", "2b", 0, 0.2037, 0.5], ["Si", "4c", 0.212, 0.7034, 0.0149], ["Si", "4c", 0.2136, 0.8883, 0.5176], ["O", "4c", 0.1166, 0.3873, 0.3912], ["O", "4c", 0.1185, 0.2092, 0.9043], ["O", "4c", 0.1354, 0.5489, 0.9274], ["O", "4c", 0.1378, 0.0429, 0.4271], ["O", "4c", 0.1487, 0.8132, 0.7494], ["O", "4c", 0.1516, 0.779, 0.252]]}}, "notes_on_the_results": {"notes": ["A learned potential took the relaxation's first steps, and DFT finished it. Its relaxation looked for no distortion of lower symmetry, except any that an order of spins or orbitals brings. A separate calculation of its harmonic phonons, in the same method, gave an imaginary mode. That may mean that the crystal would distort at 0 K, but in a metal or a magnet it can also be only an error of that calculation. These values are for the structure as given.", "The lowest orders that were compared lie within 1 meV per magnetic atom of each other, so in this method the crystal would order only below about 10 K, if at all, unless other pairs of spins couple more strongly.", "Through its 8 O, Ca1 shares edges with 2 Ca, 1 Mg, 2 Fe and 4 Si, and corners with 4 Si. Through its 8 O, Ca2 shares edges with 2 Ca, 2 Mg, 1 Fe and 4 Si, and corners with 4 Si. Through its 6 O, Mg shares edges with 3 Ca and 2 Fe, and corners with 6 Si. Through its 6 O, Fe shares edges with 3 Ca and 2 Mg, and corners with 6 Si. Through its 4 O, Si1 shares edges with 2 Ca, and corners with 2 Ca, 2 Mg, 1 Fe and 2 Si (Si–O–Si 135 to 137°). Through its 4 O, Si2 shares edges with 2 Ca, and corners with 2 Ca, 1 Mg, 2 Fe and 2 Si (Si–O–Si 135 to 137°).", "The formation energy is relative to fcc Ca, hcp Mg, Fe's fitted energy, diamond Si and O₂'s fitted energy.", "Another structure of this formula, one from the Materials Project in space group P2_1, is level with the crystal, and has nearly the same volume.", "Occupations of the d shells' natural orbitals, out of 1 for each spin, with U = 2.5 eV on Fe: Fe, majority 1.00 × 3, 0.99 × 2 and minority 0.99, 0.10, 0.09, 0.03 × 2.", "The electrons with a U may settle in several states, and this is the lowest that a search found in this cell."]}, "run_times": {"relaxation_and_ground_state": ["The learned potential PET-OMat, first guess at the structure, which DFT may not use (20 atoms): 8 s on 4 vCPUs (Intel Xeon).", "r²SCAN+U single point, 2 runs (20 atoms, spin-polarised): 55 s (45 k-points) and 3.2 min (48 k-points) on 4 vCPUs (AMD EPYC).", "r²SCAN+U search for the lowest filling of the orbitals, 2 runs (spin-polarised, light settings): 30 s (40 atoms, 6 k-points) and 49 s (20 atoms, 12 k-points) on 4 vCPUs (AMD EPYC).", "r²SCAN+U single point, 5 runs (20 atoms): from 16 s (48 k-points, light settings) to 30 s (45 k-points, spin-polarised) on 4 vCPUs (AMD EPYC), summing to 2.2 min.", "r²SCAN+U single point, 10 runs (spin-polarised): from 12 s (20 atoms, 64 k-points, light settings) to 42 s (40 atoms, 90 k-points) on 16 vCPUs (AMD EPYC), summing to 3.4 min.", "r²SCAN+U relaxation (20 atoms, 45 k-points, spin-polarised, 5 steps): 31 s on 16 vCPUs (AMD EPYC).", "r²SCAN+U single point with band energies, 2 runs (40 atoms, 90 k-points, spin-polarised): 63 s (bands at 17 k-points) and 2.0 min (bands at 67 k-points) on 16 vCPUs (AMD EPYC).", "Together these used 2.4 vCPU-hours."]}}